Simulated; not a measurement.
{"property": "hyperfine couplings of a paramagnetic defect, as ESR and ENDOR would see them", "host": "α-Al₂O₃", "formula": "Al2O3", "defect": "Si on a site of Al next to an interstitial H", "symbol": "Si_Al–H_i", "charge": 1, "spin_S": "1/2", "method": "Every coupling is calculated by DFT, and not measured, in the plane-wave PAW program VASP 6.6.1 (a patched build), with the tensors as in Szász, Hornos, Marsman and Gali (Phys. Rev. B 88, 075202). Each is under its method's name: the screened hybrid HSE06; DD-PBE0, an unscreened hybrid with a share of 1/ε∞ = 0.322 of exact exchange (with ε∞ from r²SCAN in our DFT code); the meta-GGA r²SCAN; or the GGA PBEsol. With less exact exchange a trapped carrier tends to spread further. The cell has 190 sites, on r²SCAN's lattice from our DFT code, with the Γ point alone, a cutoff of 400 eV and the PAW files Al_GW, H, O and Si_GW. The starting structure and the spin came from an earlier search over sites, shapes and spins, in r²SCAN and HSE06 in our DFT code. HSE06 relaxed it at that spin, aiming at forces under 0.05 eV/Å. Each method was then made self-consistent at that one structure and spin, from HSE06's orbitals. The contact term includes VASP's perturbative term for the core's polarisation at O, which VASP finds with a GGA's potential in every method. It leaves out the frozen core's polarisation at Al and Si. The calculation is scalar-relativistic, with no spin–orbit coupling, and so has no g shift and no orbital term. It has no vibrations either. Nuclear spins, moments and abundances are from EasySpin's table, after Stone (IAEA INDC(NDS)-0658 and 0650).", "lab_check": "For nuclei other than transition-metal guests' own, the method passed its check against 73 measured couplings of 45 centres: HSE06's median error in a coupling's size was 7%, with 65 within 30%. DD-PBE0's was 7%, r²SCAN's 10% and PBEsol's 19%. HSE06's median error in 16 measured quadrupole couplings' sizes was 8%, and 58 of 71 centres had the point group of their source's model. Signs weren't checked, and many of the measured values were read from abstracts or from others' tables. Another 8 measured centres have no finished calculation.", "known_error": "In tests in HSE06 on a few centres, the largest coupling of the atom with the most spin changed by up to 7% in a cell twice as large (5 centres, in SiC, AlN, Si₃N₄ and HfO₂), by up to 3% with a higher cutoff and finer grids (9 centres), and by under 1% when relaxed further (10). In the first two of those tests, weaker couplings changed by up to 11% and 6%. All of those were at the Γ point. For five more centres in smaller cells of InGaZnO₄, In₂O₃ and ZnO, three of them at a mean-value point, the higher cutoff and finer grids changed none by over 4%. In narrower gaps the spin reaches further, and the errors are larger: for Se⁺ in Si, in PBEsol, 512 sites on a mesh changed the nearest Si's coupling by about 20%, and a weaker one by over a factor of two. Each PAW file was tested on a few small radicals or free ions, against all-electron X2C in PySCF in the same functional, with the coupling's operator by our own code. Each isotope below has VASP's error in a for the worst test with s-like spin, and for the worst with pure p or d spin, whose a comes from polarisation alone, where there was such a test. Those errors are percentages of the all-electron HSE06 value, and a positive one lies on the side away from zero. With p or d spin, much of r²SCAN's and PBEsol's difference from HSE06 in a is this error in the core's treatment, so b and the atoms' spins compare the functionals more fairly. The field gradients weren't tested in that way. Quadrupole couplings of B, Zn, Ga, Ge and In may be somewhat off. Searching 61 defects again, with three times the random moves, found a lower state at 7 of their 183 stable charges (4%).", "definitions": "Couplings are for H = S·A·I, with the state's whole spin S, and include the sign of the isotope's magnetic moment. The isotropic part a is the contact term. The axial part b is half of the dipolar principal value of largest size, so an axial tensor has a + 2b along its axis and a − b across it. At g = 2, 28.0 MHz splits a line by 1 mT. Vzz is the electric field gradient's principal value of largest size, and η is |Vxx − Vyy|/|Vzz|. In the methods other than HSE06, b and Vzz are from the principal values whose axes lie nearest to HSE06's. An atom's spin is the net spin, in electrons, of all the space that is nearer to it than to any other atom, so a vacancy's is shared among its neighbours. The parts by angular momentum are those within its PAW sphere, which misses much of a diffuse orbital and can take in some of a neighbour's. Places are in Å from the defect's middle. They and the axes are in the Cartesian frame of the primitive cell below. A small v is a vacancy.", "notes": ["In the search this charge was never the lowest, at any Fermi level in the gap, so it would be seen only out of equilibrium, as after light or irradiation.", "The quadrupole coupling of Al may be somewhat too small, through its PAW file."], "structure_in_HSE06": {"in_words": "One H lies between the sites, with 2 Al at 1.91 to 1.96 Å and 6 O at 2.01 to 2.06 Å. One Si lies on a 6-fold site of Al, with 6 O at 1.76 to 1.88 Å. Those two atoms are 3.61 Å apart.", "atoms_as_element_x_y_z_spin": ["H 1.19 -0.69 -1.17 0.66", "Si -1.19 0.69 1.17 0.00", "O -1.89 2.07 2.01 0.00", "O -2.04 -0.61 2.02 0.00", "O 0.37 0.61 2.00 0.00", "O -0.52 -0.53 -0.04 0.04", "O -2.60 0.70 -0.06 0.00", "O -0.48 1.91 -0.07 0.00", "Al 1.22 -0.69 0.74 0.01", "Al 1.20 -0.69 -3.13 0.00", "O 0.26 -2.08 -2.28 0.05", "O 1.96 -2.20 -0.08 0.06", "O 2.13 0.73 -0.07 0.05", "O 0.45 0.83 -2.29 0.05", "O 2.89 -0.79 -2.29 0.05"]}, "spin_on_all_atoms_by_element": {"HSE06": {"Al": 0.01, "H": 0.66, "O": 0.32, "Si": 0.0}, "DD-PBE0": {"Al": 0.01, "H": 0.67, "O": 0.32, "Si": 0.0}, "r²SCAN": {"Al": 0.01, "H": 0.66, "O": 0.33, "Si": 0.0}, "PBEsol": {"Al": 0.03, "H": 0.61, "O": 0.36, "Si": 0.0}}, "isotopes": {"¹H": {"I": "1/2", "γ/2π_MHz/T": 42.577, "natural_abundance_percent": 99.9885, "tests_on_radicals": {"with s-like spin": {"all_electron_a_in_HSE06_MHz": 1440, "VASP's_error_percent": {"HSE06": 0, "r²SCAN": 1, "PBEsol": 0}}}}, "²⁹Si": {"I": "1/2", "γ/2π_MHz/T": -8.465, "natural_abundance_percent": 4.6832, "tests_on_radicals": {"with s-like spin": {"all_electron_a_in_HSE06_MHz": -416, "VASP's_error_percent": {"HSE06": 1, "r²SCAN": -5, "PBEsol": 2}}, "with pure p spin": {"all_electron_a_in_HSE06_MHz": -145, "VASP's_error_percent": {"HSE06": 3, "r²SCAN": -15, "PBEsol": 8}}, "VASP's_error_in_b_in_HSE06_percent": -1}}, "¹⁷O": {"I": "5/2", "γ/2π_MHz/T": -5.774, "Q_barn": -0.0256, "natural_abundance_percent": 0.038, "tests_on_radicals": {"with s-like spin": {"all_electron_a_in_HSE06_MHz": -275, "VASP's_error_percent": {"HSE06": 3, "r²SCAN": 15, "PBEsol": 6}}, "with pure p spin": {"all_electron_a_in_HSE06_MHz": -58.8, "VASP's_error_percent": {"HSE06": 5, "r²SCAN": 69, "PBEsol": 19}}, "VASP's_error_in_b_in_HSE06_percent": 2}}, "²⁷Al": {"I": "5/2", "γ/2π_MHz/T": 11.103, "Q_barn": 0.1466, "natural_abundance_percent": 100.0, "tests_on_radicals": {"with s-like spin": {"all_electron_a_in_HSE06_MHz": 640, "VASP's_error_percent": {"HSE06": -1, "r²SCAN": -5, "PBEsol": 0}}, "with pure p spin": {"all_electron_a_in_HSE06_MHz": -118, "VASP's_error_percent": {"HSE06": 4, "r²SCAN": 11, "PBEsol": -4}}, "VASP's_error_in_b_in_HSE06_percent": 0}}}, "about_the_shells": "No symmetry was imposed on the runs. The approximate point group has those of the crystal's operations that keep the nearby atoms within 0.07 Å (0.2 Å in a flexible network, if its bonds match), and the main spins and their couplings within 15%, in HSE06 or on a mesh if one was run. Spins and tensors are averaged over it, since the supercell and its k-point often have less symmetry than the defect. Where they split like nuclei by more than that, the group found is too low. A shell is the nuclei of one element that lie about as far from the defect's middle and whose principal values match within about 5% of the largest, by symmetry or by chance. Its values are their mean, and its place, neighbours and axis are those of one of them. Only the defect's own atoms, those with the most spin and the most strongly coupled are given, and none that lies nearly as close to the defect's image in the next cell. The values are for one frozen structure, whose spin can be gathered on fewer atoms than ESR finds. A real centre that hops or tunnels between like distortions shows their average, and one on another of the host's sites may differ.", "approximate_point_group": "C1", "shells": [{"nucleus": "¹H", "count": 1, "role": "the defect's own and the one with the most spin in HSE06", "place_Å": "1.19 -0.69 -1.17", "neighbours": "2 Al at 1.91 to 1.96 Å and 6 O at 2.01 to 2.06 Å", "spin_on_each_atom": {"HSE06": 0.661, "DD-PBE0": 0.67, "r²SCAN": 0.655, "PBEsol": 0.612}, "spin_in_its_sphere_in_HSE06": {"s": 0.368, "p": 0.001}, "isotropic_a_MHz": {"HSE06": 1416, "DD-PBE0": 1436, "r²SCAN": 1441, "PBEsol": 1274}, "axial_b_MHz": {"HSE06": 8.21, "DD-PBE0": 8.24, "r²SCAN": 8.42, "PBEsol": 8.08}, "principal_values_in_HSE06_MHz": [1432, 1409, 1407], "axis_of_b_in_HSE06": "-0.05 -0.01 1.00"}, {"nucleus": "²⁹Si", "count": 1, "role": "the defect's own", "place_Å": "-1.19 0.69 1.17", "from_the_nearest_atom_with_the_most_spin_Å": 3.61, "neighbours": "6 O at 1.76 to 1.88 Å", "spin_on_each_atom": {"HSE06": 0.003, "DD-PBE0": 0.003, "r²SCAN": 0.003, "PBEsol": 0.004}, "spin_in_its_sphere_in_HSE06": {"s": 0.001, "p": 0.001, "d": 0.001}, "isotropic_a_MHz": {"HSE06": -8.77, "DD-PBE0": -7.96, "r²SCAN": -9.89, "PBEsol": -13.6}, "axial_b_MHz": {"HSE06": -0.72, "DD-PBE0": -0.71, "r²SCAN": -0.74, "PBEsol": -0.79}, "principal_values_in_HSE06_MHz": [-10.2, -8.13, -7.95], "axis_of_b_in_HSE06": "-0.35 0.66 0.66"}, {"nucleus": "¹⁷O", "count": 1, "place_Å": "1.96 -2.20 -0.08", "from_the_nearest_atom_with_the_most_spin_Å": 2.02, "neighbours": "4 Al at 1.86 to 1.99 Å and 1 H at 2.02 Å", "spin_on_each_atom": {"HSE06": 0.057, "DD-PBE0": 0.056, "r²SCAN": 0.058, "PBEsol": 0.061}, "spin_in_its_sphere_in_HSE06": {"s": 0.005, "p": 0.047}, "isotropic_a_MHz": {"HSE06": -42.9, "DD-PBE0": -44.0, "r²SCAN": -45.7, "PBEsol": -40.4}, "core's_part_of_a_in_HSE06_MHz": 7.81, "axial_b_MHz": {"HSE06": -10.5, "DD-PBE0": -10.4, "r²SCAN": -10.8, "PBEsol": -10.6}, "principal_values_in_HSE06_MHz": [-63.8, -32.5, -32.4], "axis_of_b_in_HSE06": "-0.45 0.77 -0.46", "quadrupole_coupling_eQVzz/h_MHz": {"HSE06": 2.2, "DD-PBE0": 2.22, "r²SCAN": 2.1, "PBEsol": 2.0}, "η_in_HSE06": 0.55}, {"nucleus": "¹⁷O", "count": 1, "place_Å": "0.26 -2.08 -2.28", "from_the_nearest_atom_with_the_most_spin_Å": 2.01, "neighbours": "4 Al at 1.87 to 1.97 Å and 1 H at 2.01 Å", "spin_on_each_atom": {"HSE06": 0.055, "DD-PBE0": 0.054, "r²SCAN": 0.056, "PBEsol": 0.059}, "spin_in_its_sphere_in_HSE06": {"s": 0.005, "p": 0.045}, "isotropic_a_MHz": {"HSE06": -42.3, "DD-PBE0": -43.3, "r²SCAN": -45.1, "PBEsol": -40.1}, "core's_part_of_a_in_HSE06_MHz": 7.46, "axial_b_MHz": {"HSE06": -10.0, "DD-PBE0": -9.99, "r²SCAN": -10.4, "PBEsol": -10.2}, "principal_values_in_HSE06_MHz": [-62.4, -32.3, -32.2], "axis_of_b_in_HSE06": "0.42 0.76 0.50", "quadrupole_coupling_eQVzz/h_MHz": {"HSE06": 2.04, "DD-PBE0": 2.06, "r²SCAN": 1.95, "PBEsol": 1.84}, "η_in_HSE06": 0.54}, {"nucleus": "¹⁷O", "count": 1, "place_Å": "2.13 0.73 -0.07", "from_the_nearest_atom_with_the_most_spin_Å": 2.03, "neighbours": "4 Al at 1.85 to 2.00 Å and 1 H at 2.03 Å", "spin_on_each_atom": {"HSE06": 0.054, "DD-PBE0": 0.053, "r²SCAN": 0.055, "PBEsol": 0.058}, "spin_in_its_sphere_in_HSE06": {"s": 0.005, "p": 0.045}, "isotropic_a_MHz": {"HSE06": -41.0, "DD-PBE0": -42.1, "r²SCAN": -43.7, "PBEsol": -38.4}, "core's_part_of_a_in_HSE06_MHz": 7.4, "axial_b_MHz": {"HSE06": -9.96, "DD-PBE0": -9.92, "r²SCAN": -10.3, "PBEsol": -10.0}, "principal_values_in_HSE06_MHz": [-60.9, -31.1, -31.0], "axis_of_b_in_HSE06": "0.45 0.76 0.46", "quadrupole_coupling_eQVzz/h_MHz": {"HSE06": 2.26, "DD-PBE0": 2.28, "r²SCAN": 2.16, "PBEsol": 2.06}, "η_in_HSE06": 0.52}, {"nucleus": "¹⁷O", "count": 1, "place_Å": "-0.52 -0.53 -0.04", "from_the_nearest_atom_with_the_most_spin_Å": 2.06, "neighbours": "1 Si at 1.84 Å, 3 Al at 1.91 to 2.01 Å and 1 H at 2.06 Å", "spin_on_each_atom": {"HSE06": 0.043, "DD-PBE0": 0.042, "r²SCAN": 0.043, "PBEsol": 0.045}, "spin_in_its_sphere_in_HSE06": {"s": 0.005, "p": 0.034}, "isotropic_a_MHz": {"HSE06": -42.6, "DD-PBE0": -43.3, "r²SCAN": -44.8, "PBEsol": -41.9}, "core's_part_of_a_in_HSE06_MHz": 5.44, "axial_b_MHz": {"HSE06": -7.76, "DD-PBE0": -7.77, "r²SCAN": -7.97, "PBEsol": -7.73}, "principal_values_in_HSE06_MHz": [-58.1, -34.9, -34.8], "axis_of_b_in_HSE06": "0.90 0.00 -0.44", "quadrupole_coupling_eQVzz/h_MHz": {"HSE06": 2.97, "DD-PBE0": 2.99, "r²SCAN": 2.9, "PBEsol": 2.78}, "η_in_HSE06": 0.92}, {"nucleus": "¹⁷O", "count": 1, "place_Å": "0.45 0.83 -2.29", "from_the_nearest_atom_with_the_most_spin_Å": 2.03, "neighbours": "4 Al at 1.84 to 1.98 Å and 1 H at 2.03 Å", "spin_on_each_atom": {"HSE06": 0.049, "DD-PBE0": 0.048, "r²SCAN": 0.05, "PBEsol": 0.053}, "spin_in_its_sphere_in_HSE06": {"s": 0.005, "p": 0.04}, "isotropic_a_MHz": {"HSE06": -38.3, "DD-PBE0": -39.2, "r²SCAN": -40.8, "PBEsol": -36.2}, "core's_part_of_a_in_HSE06_MHz": 6.64, "axial_b_MHz": {"HSE06": -9.03, "DD-PBE0": -9.01, "r²SCAN": -9.35, "PBEsol": -9.13}, "principal_values_in_HSE06_MHz": [-56.4, -29.3, -29.2], "axis_of_b_in_HSE06": "-0.41 0.77 -0.49", "quadrupole_coupling_eQVzz/h_MHz": {"HSE06": 2.25, "DD-PBE0": 2.26, "r²SCAN": 2.16, "PBEsol": 2.05}, "η_in_HSE06": 0.56}, {"nucleus": "²⁷Al", "count": 1, "place_Å": "1.22 -0.69 0.74", "from_the_nearest_atom_with_the_most_spin_Å": 1.91, "neighbours": "6 O at 1.87 to 2.00 Å and 1 H at 1.91 Å", "spin_on_each_atom": {"HSE06": 0.005, "DD-PBE0": 0.005, "r²SCAN": 0.004, "PBEsol": 0.009}, "spin_in_its_sphere_in_HSE06": {"s": -0.003, "p": 0.001, "d": 0.007}, "isotropic_a_MHz": {"HSE06": -26.6, "DD-PBE0": -27.8, "r²SCAN": -27.2, "PBEsol": -14.3}, "axial_b_MHz": {"HSE06": 3.53, "DD-PBE0": 3.54, "r²SCAN": 3.29, "PBEsol": 3.74}, "principal_values_in_HSE06_MHz": [-30.2, -30.1, -19.5], "axis_of_b_in_HSE06": "0.06 0.00 1.00", "quadrupole_coupling_eQVzz/h_MHz": {"HSE06": -1.29, "DD-PBE0": -1.32, "r²SCAN": -1.23, "PBEsol": -1.18}, "η_in_HSE06": 0.6}], "agreement_between_methods": {"about": "Each is against HSE06. The overlap is 1 − Σ|s − s′|/Σ(|s| + |s′|) over all atoms, and is 1 where their spins are the same. The counts and the mean are over the shells above that have a principal value of 5 MHz or more in HSE06, and the mean is of the changes' sizes, in the principal value whose axis lies nearest to that of HSE06's largest.", "DD-PBE0": {"overlap_of_the_atoms'_spins": 0.99, "shells_with_the_same_sign_of_a": "8 of 8", "same_strongest_shell": true, "mean_change_in_the_largest_principal_value_percent": 3}, "r²SCAN": {"overlap_of_the_atoms'_spins": 0.99, "shells_with_the_same_sign_of_a": "8 of 8", "same_strongest_shell": true, "mean_change_in_the_largest_principal_value_percent": 5}, "PBEsol": {"overlap_of_the_atoms'_spins": 0.95, "shells_with_the_same_sign_of_a": "8 of 8", "same_strongest_shell": true, "mean_change_in_the_largest_principal_value_percent": 14}}, "host_crystal": {"space_group": "R-3c", "primitive_cell_Å": ["-4.7596 0.0000 0.0000", "2.3798 -4.1219 0.0000", "-2.3798 1.3740 4.3321"], "supercell_matrix": [[-2, -3, -1], [0, 2, -1], [3, 0, -1]], "nearest_image_Å": 12.7}, "run_times": ["a rough start in PBEsol or PBEsol+U, an HSE06 relaxation, and the couplings in HSE06 and then in the three other methods, in VASP (191 atoms): 7,313 s on 16 vCPUs (AMD EPYC)."]}